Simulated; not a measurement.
{"formula": "NaLiGaBr3", "space_group": "P2_1/m", "property": "relaxed structure and formation energy", "method": {"name": "r²SCAN+rVV10", "program": "dft"}, "notes": ["A learned potential took the relaxation's first steps, and DFT finished it. No distortion of lower symmetry was looked for, except any that an order of spins or orbitals brings, so the crystal may be unstable against one.", "The hull is built from a list of measured and predicted phases of these elements, in the same method. Most of those were relaxed by a learned potential and then loosely by DFT, which in a few left the potential's cell as it was.", "A label such as Br1 counts that element's sites, in the structure's order.", "The formation energy is relative to bcc Na, bcc Li, α-Ga and solid Br₂.", "Our list of phases has no other structure of this formula, so none was compared.", "The gap of a halide in r²SCAN+rVV10 is typically 25 to 35% too narrow, by our tests."], "structure": {"cell": {"a": 8.544, "b": 4.254, "c": 9.279, "beta": 101.81}, "sites": [["Na", "2e", 0.1562, 0.25, 0.1489], ["Li", "2e", 0.5884, 0.25, 0.6052], ["Ga", "2e", 0.6914, 0.25, 0.2018], ["Br", "2e", 0.0746, 0.25, 0.8288], ["Br", "2e", 0.2987, 0.25, 0.4718], ["Br", "2e", 0.6129, 0.25, 0.8774]], "relaxed_in": "r²SCAN+rVV10", "before_relaxation": {"source": "a calculated one from the Alexandria database", "space_group": "P2_1/m", "cell": {"a": 8.843, "b": 4.323, "c": 9.652, "beta": 102.05}, "sites": [["Na", "2e", 0.1573, 0.25, 0.1519], ["Li", "2e", 0.5856, 0.25, 0.6024], ["Ga", "2e", 0.6923, 0.25, 0.1862], ["Br", "2e", 0.0768, 0.25, 0.8374], ["Br", "2e", 0.3043, 0.25, 0.4706], ["Br", "2e", 0.6101, 0.25, 0.8683]]}}, "values": {"formation_energy_eV_per_atom": -1.296, "energy_above_hull_meV_per_atom": 107, "cohesive_energy_eV_per_atom": 3.0, "band_gap_eV": 3.52, "gap_is_direct": false, "least_direct_gap_eV": 3.58, "density_g_per_cm3": 3.41, "volume_Å3_per_atom": 27.51, "magnetic_order": "none", "dimensions_of_bonding": 3, "is_polar": false, "nearest_neighbours_Å": {"Li–Br": 2.49, "Na–Br": 2.91, "Ga–Br": 2.95}, "neighbours": {"Na": "6 Br (1 at 2.91, 4 at 2.94 and 1 at 2.99 Å) [NaBr₆ octahedron, angles 87 to 94°]", "Li": "4 Br (1 at 2.49, 2 at 2.50 and 1 at 2.53 Å) [LiBr₄ tetrahedron, angles 105 to 117°]", "Ga": "5 Br (1 at 2.95, 2 at 2.97 and 2 at 3.32 Å) [2 more Br at 3.69 Å]", "Br1": "3 Na (1 at 2.91 and 2 at 2.94 Å) and 2 Ga at 2.97 Å", "Br2": "3 Li (2 at 2.50 and 1 at 2.53 Å) and 1 Na at 2.99 Å", "Br3": "1 Li at 2.49 Å, 2 Na at 2.94 Å and 3 Ga (1 at 2.95 and 2 at 3.32 Å)"}, "shortest_distances_of_other_pairs_Å": {"Li–Li": 3.07, "Na–Li": 3.53, "Li–Ga": 3.9}, "lowest_mixture_of_other_formulas": [{"formula": "NaGaBr3", "space_group": "P2_1/m", "share_of_atoms": 0.417, "formation_energy_eV_per_atom": -1.26, "structure_is_by_analogy": true}, {"formula": "LiBr", "space_group": "Fm-3m", "share_of_atoms": 0.333, "formation_energy_eV_per_atom": -1.736, "structure_is_from": "the Materials Project"}, {"formula": "NaBr", "space_group": "Fm-3m", "share_of_atoms": 0.167, "formation_energy_eV_per_atom": -1.8, "structure_is_from": "the Materials Project"}, {"formula": "Ga", "share_of_atoms": 0.083}], "energy_above_that_mixture_meV_per_atom": 107}, "notes_on_the_results": {"notes": ["Through its 6 Br, Na shares edges with 4 Na, 2 Li and 4 Ga, and corners with 1 Li and 4 Ga. Through its 4 Br, Li shares edges with 2 Na and 2 Li, and corners with 1 Na, 2 Li (Li–Br–Li 117°) and 3 Ga. Through its 5 Br, Ga shares edges with 4 Na and 4 Ga, and corners with 4 Na and 3 Li.", "No moments survive from a start with parallel spins.", "The band gap is indirect, from a point near k = (0.5, 0.14, −0.5) to the zone-boundary point k = (0.5, 0, −0.5). At their nearest, the two edges' k-points lie 0.21 Å⁻¹ apart. The least direct gap lies at the zone-boundary point k = (0.5, 0, −0.5). Here k is in the reciprocal axes of the conventional cell."], "on_the_method": {"known_error": "On compounds with a large volume per atom in our tests, it missed measured formation enthalpies by 0.06 eV per atom and volumes by 1.7% on average. Its competing phases and elements may have used any of our builds. Put on one zero, their energies agreed within 0.13 meV per atom in nine of ten, but about one magnetic run in fifty ended in another state."}}, "run_times": {"relaxation_and_ground_state": ["The learned potential PET-MAD, first guess at the structure, which DFT may not use (12 atoms): 12 s on 4 vCPUs (Intel Xeon).", "r²SCAN+rVV10 single point (12 atoms, 30 k-points, spin-polarised): 17 s on 4 vCPUs (AMD EPYC).", "r²SCAN+rVV10 relaxation, 2 runs (12 atoms): 7 s (30 k-points, 8 steps) and 11 s (120 k-points, 2 steps) on 16 vCPUs (Intel Xeon).", "r²SCAN+rVV10 single point with band energies (12 atoms, 36 k-points, bands at 90 k-points): 8 s on 16 vCPUs (Intel Xeon).", "r²SCAN+rVV10 single point with band energies (12 atoms, 36 k-points, bands at 14 k-points): 10 s on 4 vCPUs (Intel Xeon).", "Together these used 9.5 vCPU-minutes."]}}